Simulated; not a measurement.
{"formula": "Nb3SiB", "space_group": "Cmcm", "property": "orbital make-up of the electronic states", "method": {"name": "r²SCAN, with Löwdin's projections of the states", "program": "our DFT code", "known_error": "In our tests on 61 crystals, our DFT code and VASP agreed within 0.05 eV on a centre and 1 point on a share nine times in ten, but another choice of orbitals often changes a share by 10 to 60% of itself, and typically moves a centre by 0.1 eV, or by 0.3 for an early metal's d and 0.7 for a metal's p."}, "notes": ["Our DFT code projects the states on free atoms' orbitals, made orthogonal by Löwdin's method, and our own script averages over energy, so counts and shares are approximate.", "A shell's centre is the mean energy of the middle 80% of its filled states, over all its element's atoms, and its marks are the means around their 10% and 90% points. Its count includes its share of the bonds, so a formally empty shell has one too.", "Energies are from the Fermi level, and states are counted down to −17 eV. A shell may have gaps between its marks, so its centre is a mean and needn't be a level. Weight in a distant band can pull a mark far out, and the centre too.", "Densities of states are of both spins, and are converged to about 5%, except beside narrow peaks and in dips. Those at the Fermi level are averaged over about 0.1 eV, so beside a steep edge they take in its tail.", "The rest of the states lies in shells that aren't named, such as most elements' outer s, or in no orbital, as between the atoms. Most metals' empty p shells aren't projected on, so their neighbours' counts and shares take in part of that weight."], "values": {"filled_shells": {"Nb 4d": {"electrons_per_atom": 4.2, "centre_eV": -2.55, "lower_mark_eV": -6.0, "upper_mark_eV": -0.8}, "Si 3p": {"electrons_per_atom": 2.8, "centre_eV": -3.37, "lower_mark_eV": -5.2, "upper_mark_eV": -1.6}, "B 2p": {"electrons_per_atom": 2.4, "centre_eV": -3.03, "lower_mark_eV": -4.9, "upper_mark_eV": -1.5}}, "states_at_the_fermi_level_per_eV_per_atom": 0.31, "mean_states_per_eV_per_atom_in_ranges_from_the_fermi_level": {"−1.5 to 0 eV": 0.55, "−0.3 to 0 eV": 0.29, "0 to 0.3 eV": 0.37, "0 to 1.5 eV": 0.49}, "shares_at_the_fermi_level_percent": {"Nb 4d": 85, "B 2p": 8, "Si 3p": 3, "the rest": 4}, "states_at_the_fermi_level_per_eV_per_atom_of_its_element": {"Nb 4d": 0.43, "Si 3p": 0.053, "B 2p": 0.12}}, "structure": {"cell": {"a": 3.399, "b": 10.356, "c": 8.471}, "sites": [["Nb", "4c", 0, 0.058, 0.25], ["Nb", "8f", 0, 0.3608, 0.0563], ["Si", "4c", 0, 0.7481, 0.25], ["B", "4a", 0, 0, 0]], "relaxed_in": "r²SCAN", "starting_structure": "a calculated one from the Open Quantum Materials Database"}, "ground_state": {"method": "r²SCAN", "program": "our DFT code", "energy_above_hull_meV_per_atom": 105, "magnetic_order": "none"}, "notes_on_the_results": {"notes": ["Within 1.5 eV of the Fermi level the density of states, per eV and atom and averaged over about 0.1 eV, is highest (1.00) at the lower end of that range. Within 1.5 eV of the Fermi level it is lowest (0.27) at −0.10 eV."]}, "run_times": {"this_property": ["Our DFT code, r²SCAN single point with density of states (10 atoms, 605 k-points, 3,200-point k-mesh for the density of states): 49 s on 16 vCPUs (Intel Xeon)."]}}